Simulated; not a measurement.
{"formula": "TiW2Se2S4", "space_group": "P3m1", "property": "plasma frequency and Fermi velocity", "method": {"name": "r²SCAN+rVV10", "program": "The DFT code and BoltzTraP2 26.3.1", "known_error": "In our tests on 28 metals, its plasma frequencies missed the measured ones by 13% in the median and were mostly too high, most of all in the magnets Fe and FeSn, at 1.7 and 2.6 times the measured."}, "notes": ["BoltzTraP2 interpolated the bands from 987 irreducible k-points. The sums over the Fermi surface are at 300 K, without spin–orbit coupling. The plasma frequency is Drude's, unscreened. All electrons are taken to have one mean free path λ, which isn't calculated. Correlations that make electrons heavier are left out."], "caution": "Some of these results are doubtful; see the notes after them.", "structure": {"cell": {"a": 3.255, "c": 19.455}, "sites": [["Ti", "1a", 0, 0, 0], ["W", "1a", 0, 0, 0.3545], ["W", "1b", "1/3", "2/3", 0.6717], ["Se", "1b", "1/3", "2/3", 0.0853], ["Se", "1b", "1/3", "2/3", 0.9146], ["S", "1a", 0, 0, 0.5929], ["S", "1a", 0, 0, 0.7506], ["S", "1b", "1/3", "2/3", 0.2756], ["S", "1b", "1/3", "2/3", 0.4334]], "relaxed_in": "r²SCAN+rVV10", "starting_structure": "a calculated one from the Alexandria database"}, "values": {"plasma_frequency_eV": 0.58, "rms_fermi_velocity_1e5_m_per_s": 1.87, "resistivity_times_mean_free_path_1e-16_ohm_m2": 306, "lowest_plasma_frequency_eV": 0.31, "highest_plasma_frequency_eV": 0.67, "resistivity_times_mean_free_path_along_best_axis_1e-16_ohm_m2": 226, "resistivity_times_mean_free_path_along_worst_axis_1e-16_ohm_m2": null}, "ground_state": {"method": "r²SCAN+rVV10", "program": "dft", "energy_above_hull_meV_per_atom": 108, "magnetic_order": "none"}, "notes_on_the_results": {"notes": ["The plasma frequency is 0.67 eV in the ab plane and 0.31 along c, with a root mean square of 0.58. On their own k-mesh, these sums have 0.072 states per eV and atom at the Fermi level.", "The resistivity times λ is 226 × 10⁻¹⁶ Ω m² in the ab plane and 1000 along c, with a harmonic mean of 306. A product of over 999 isn't given as a value, since it is only rough, and the k-mesh's noise can make it far too low.", "In this method it has few carriers, whose number rests on a slight overlap of the bands, so these figures are only rough.", "The remaining notes are on the crystal's structure and ground state.", "The ground state's bands, in r²SCAN+rVV10, touch or overlap only slightly, and that functional can close a real gap."]}, "run_times": {"this_property": ["r²SCAN+rVV10 single point with band energies, 7 runs (9 atoms, 288 k-points): from 8 s (bands at 54 k-points) to 24 s (bands at 987 k-points) on 16 vCPUs (AMD EPYC), summing to 2.0 min.", "BoltzTraP2, band interpolation and Boltzmann transport, 4 runs (9 atoms, 5 bands): from 2 s (54 irreducible k-points) to 6 s (987 irreducible k-points) on 4 vCPUs (AMD EPYC), summing to 14 s.", "Together these used 32 vCPU-minutes."]}}